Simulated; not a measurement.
{"formula": "YMg", "space_group": "Pm-3m", "property": "relaxed structure and ground state", "method": {"name": "r²SCAN0", "program": "dft", "in_general": "The crystal is relaxed with density functional theory in a plane-wave PAW code, using r²SCAN0, a hybrid of r²SCAN with a quarter of exact exchange, with spin. DFT starts from a learned potential's guess (PET-MAD or PET-OMat) where that lies near the starting structure, and from the starting structure too where the guess goes far. A few collinear magnetic orders are tried wherever a moment survives, and the relaxation keeps the starting symmetry unless such an order lowers it. All this is at 0 K, for perfectly ordered crystals, without zero-point energy, spin–orbit coupling, a Hubbard U or long-range dispersion forces. Here r²SCAN relaxes each crystal first and searches its magnetic orders. r²SCAN0 then relaxes it again on a coarser k-mesh, and its energy is corrected to the usual mesh by the change that r²SCAN shows between the two. In HSE06, where we tested it, that leaves an error of about 2 meV per atom in an insulator, and up to 20 in a metal. Where both functionals give a crystal no moments and a gap of over 0.15 eV, and r²SCAN shows that the coarser mesh displaces its structure, that is corrected in the same way."}, "notes": ["r²SCAN0 began from r²SCAN's result, and ran on a coarser k-mesh. Its energy is corrected to the usual mesh by the change that r²SCAN shows between the two, which in a metal leaves it uncertain by 5 to 20 meV per atom."], "structure": {"cell": {"a": 3.823}, "sites": [["Y", "1a", 0, 0, 0], ["Mg", "1b", 0.5, 0.5, 0.5]], "relaxed_in": "r²SCAN0", "starting_structure": "a measured one from the Crystallography Open Database", "before_relaxation": {"space_group": "Pm-3m", "cell": {"a": 3.797}, "sites": [["Y", "1a", 0, 0, 0], ["Mg", "1b", 0.5, 0.5, 0.5]]}}, "values": {"volume_Å3_per_atom": 27.94, "density_g_per_cm3": 3.36, "formation_energy_eV_per_atom": -0.1, "band_gap_eV": 0.0, "magnetic_order": "none"}, "measured": ["Measured at an unlisted temperature: a = 3.797 Å (Zanicchi et al., Journal of the Less-Common Metals 142, L31, 1988; COD 1539461). The relaxed volume is 2.1% larger."], "notes_on_the_results": {"notes": ["Relaxed YMg: space group Pm-3m, 2 atoms in the primitive cell, 27.94 Å³ per atom, 3.36 g/cm³", "Neighbours: Y has 8 Mg at 3.31 Å and 6 Y at 3.82 Å. Mg has 8 Y at 3.31 Å [cube]. The shortest Mg–Mg distance is 3.82 Å.", "Formation energy: −0.100 eV per atom, from hcp Y (space group P6_3/mmc, antiferromagnetic in the lowest state that our search found in r²SCAN0, unlike the real metal) and hcp Mg (space group P6_3/mmc).", "Magnetism: no moments. No lower state with moments came from a search in r²SCAN.", "r²SCAN had relaxed the crystal to 27.76 Å³ per atom.", "Band gap (r²SCAN0): none, so it is a metal."]}, "run_times": {"this_calculation": ["r²SCAN single point, 11 runs: from 2 s (2 atoms, 11×11×11 k-mesh, light settings) to 5 s (4 atoms, 512 k-points, spin-polarised, light settings) on 4 vCPUs (AMD EPYC), summing to 37 s.", "r²SCAN relaxation, 2 runs (2 atoms): 3 s (13×13×13 k-mesh, 2 steps) and 5 s (4,000 k-points, 4 steps) on 4 vCPUs (AMD EPYC).", "r²SCAN0 relaxation (2 atoms, 864 k-points, 3 steps): 56 s on 16 vCPUs (Intel Xeon).", "Together these used 18 vCPU-minutes."]}}